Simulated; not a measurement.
{"formula": "LaYGaSn", "space_group": "Amm2", "property": "altermagnetism and spin splitting", "method": {"name": "r²SCAN", "program": "dft", "known_error": "Its classing of a given order agreed with a second analysis for all 137 antiferromagnets in our tests, so it is as sure as the calculated order and structure."}, "notes": ["In the calculated order, spins are opposed in all of the La–Y pairs at 3.88 Å and in none at 4.02 Å. The real crystal's pattern can be another.", "The values leave out spin–orbit coupling."], "caution": "The crystal's structure or ground state is in some doubt; see the notes after the results.", "structure": {"cell": {"a": 4.236, "b": 4.585, "c": 11.562}, "sites": [["La", "2a", 0, 0, 0], ["Y", "2b", 0.5, 0, 0.2813], ["Ga", "2b", 0.5, 0, 0.5609], ["Sn", "2a", 0, 0, 0.7168]], "relaxed_in": "r²SCAN", "starting_structure": "a calculated one from the Alexandria database"}, "values": {"is_altermagnet": false, "largest_spin_moment_within_a_sphere_μB": 0.16}, "ground_state": {"method": "r²SCAN", "program": "dft", "energy_above_hull_meV_per_atom": 69, "magnetic_order": "antiferromagnetic", "kind_of_order_is_decided_in_this_method": false}, "notes_on_the_results": {"notes": ["It isn't an altermagnet, since a translation takes one spin's atoms to the other's, which makes the two spins' bands the same at every k-point. None of the orders that were searched is one.", "The remaining notes are on the crystal's structure and ground state.", "The magnetic order is undecided, since the lowest states are too close to rank with confidence. Only some starts reach its moments, and DFT often gives such a metal moments that the real one lacks, so this one's may not be real."]}}